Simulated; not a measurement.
{"formula": "Bi6GeTe10", "space_group": "R-3m", "property": "electric field gradients and quadrupole couplings", "method": {"name": "r²SCAN+rVV10", "program": "dft", "known_error": "In our tests on 74 crystals, 83 quadrupole couplings of various elements lay typically 10% from the measured ones, and within 25% four times in five, though small ones can be far off."}, "notes": ["The gradients are for atoms at rest. Vzz is the tensor's principal value of largest size. A coupling is the size of eQVzz/h, for the isotope's tabulated quadrupole moment Q (Stone, IAEA, INDC(NDS)-0833, 2021, and for Bi arXiv:2503.19488). A site's number counts its element's sites in the structure's order. The gradients are calculated with harder PAW data than usual, which can change the gradients at elements other than Bi by about a tenth.", "Spin–orbit coupling is left out, which can move the gradients at and beside Bi and Te. In our tests it moved some heavy elements' by next to nothing, and Bi's in Bi₂Se₃ by over half.", "The remaining notes are on the crystal's structure and ground state.", "Without spin–orbit coupling, the gap in r²SCAN+rVV10 of a compound of Pb, Bi or Po can be far wider than the real one, as it is in PbTe and Bi₂Te₃.", "With spin–orbit coupling a gap in r²SCAN+rVV10 is usually too narrow, so it needn't be nearer the real one than the gap without."], "values": {"sites": {"Ge": {"Vzz_1e21_V_per_m2": 0.4, "asymmetry": 0.0, "isotope": "73Ge", "quadrupole_coupling_size_MHz": 1.91, "highest_NQR_line_MHz": 0.318}, "Bi1": {"Vzz_1e21_V_per_m2": 3.67, "asymmetry": 0.0, "Vzz_axis": "along c", "isotope": "209Bi", "quadrupole_coupling_size_MHz": 37.4, "highest_NQR_line_MHz": 6.24}, "Bi2": {"Vzz_1e21_V_per_m2": 1.56, "asymmetry": 0.0, "Vzz_axis": "along c", "isotope": "209Bi", "quadrupole_coupling_size_MHz": 16.0, "highest_NQR_line_MHz": 2.66}, "Bi3": {"Vzz_1e21_V_per_m2": 3.67, "asymmetry": 0.0, "Vzz_axis": "along c", "isotope": "209Bi", "quadrupole_coupling_size_MHz": 37.5, "highest_NQR_line_MHz": 6.25}, "Te1": {"Vzz_1e21_V_per_m2": -3.35, "asymmetry": 0.0}, "Te2": {"Vzz_1e21_V_per_m2": 11.4, "asymmetry": 0.0}, "Te3": {"Vzz_1e21_V_per_m2": -3.32, "asymmetry": 0.0}, "Te4": {"Vzz_1e21_V_per_m2": 2.7, "asymmetry": 0.0}, "Te5": {"Vzz_1e21_V_per_m2": -3.25, "asymmetry": 0.0}}}, "structure": {"cell": {"a": 4.37, "c": 104.721}, "sites": [["Ge", "3a", 0, 0, 0], ["Bi", "6c", 0, 0, 0.2365], ["Bi", "6c", 0, 0, 0.2979], ["Bi", "6c", 0, 0, 0.4693], ["Te", "6c", 0, 0, 0.0519], ["Te", "6c", 0, 0, 0.1164], ["Te", "6c", 0, 0, 0.1809], ["Te", "6c", 0, 0, 0.349], ["Te", "6c", 0, 0, 0.4137]], "relaxed_in": "r²SCAN+rVV10", "starting_structure": "a guess, made by putting other elements into a known structure and scaling its cell"}, "ground_state": {"method": "r²SCAN+rVV10", "program": "dft", "energy_above_hull_meV_per_atom": 7, "magnetic_order": "none"}, "notes_on_the_results": {"notes": ["By Löwdin's projections, Bi1's p orbital along the axis of Vzz holds 0.86 electrons, and the two across it 0.88 each on average; Bi2's p orbital along the axis of Vzz holds 0.87 electrons, and the two across it 0.88 each on average; Bi3's p orbital along the axis of Vzz holds 0.86 electrons, and the two across it 0.88 each on average. These counts move charge from anions to cations, so they compare only between sites with like neighbours, and to about 0.03 electron. In our tests an imbalance of under 0.2 electron followed the gradient poorly."]}, "run_times": {"this_property": ["r²SCAN+rVV10 single point with electric field gradients (17 atoms, 100 k-points, 800 eV cutoff): 44 s on 16 vCPUs (AMD EPYC).", "r²SCAN+rVV10 single point (17 atoms, 100 k-points): 28 s on 16 vCPUs (AMD EPYC).", "Together these used 19 vCPU-minutes."]}}